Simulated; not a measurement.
{"formula": "Ag2GeO3", "space_group": "P2_12_12_1", "property": "a calculation that gave no result", "of": {"calculation": "G₀W₀", "settings": {"start": "r²SCAN"}}, "method": {"name": "G₀W₀, for the crystal as relaxed in r²SCAN", "program": "dft"}, "notes": ["The remaining notes are on the crystal's structure and ground state.", "r²SCAN puts Cu's and Ag's filled d levels too high, so such a compound's gap is typically 0.8 to 1.5 eV too narrow, and can close."], "structure": {"cell": {"a": 4.655, "b": 6.985, "c": 10.569}, "sites": [["Ag", "4a", 0.0174, 0.1039, 0.2729], ["Ag", "4a", 0.0905, 0.1292, 0.6245], ["Ge", "4a", 0.019, 0.6319, 0.5646], ["O", "4a", 0.1516, 0.9154, 0.959], ["O", "4a", 0.1945, 0.6436, 0.7107], ["O", "4a", 0.2279, 0.3282, 0.9404]], "relaxed_in": "r²SCAN", "starting_structure": "a calculated one from the Materials Project"}, "ground_state": {"method": "r²SCAN", "program": "dft", "energy_above_hull_meV_per_atom": 15, "magnetic_order": "none"}, "notes_on_the_results": {"notes": ["GW gives no quasiparticle for a level next to the gap, whose weight is spread over satellites. It counts as no value, but on 18 k-points and with nothing extrapolated, the gap was 0.46 eV at the start and 1.21 in G₀W₀."]}, "run_times": {"this_calculation": ["G₀W₀@r²SCAN quasiparticle energies with their ground state (24 atoms, 18 k-points, 920 bands, 100 eV screening cutoff): 75 s on 16 vCPUs (AMD EPYC)."]}}